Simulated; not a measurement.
{"formula": "C6H13NO4", "space_group": "P2/c", "property": "refractive index and optical absorption", "method": {"name": "r²SCAN+rVV10 by independent particles, moved to HSE06's gap, without excitons, local fields, phonons or spin–orbit coupling", "program": "dft", "known_error": "In our tests on 54 crystals with direct gaps over 1.2 eV, it missed the refractive index measured below the gap by 3% on average, while Abbe numbers were about a quarter too high, and absorption near the edge was often only half the measured."}, "notes": ["Local fields would lower the index and the absorption most for light polarised perpendicular to its chains.", "Coordinates of k are in the reciprocal axes of the conventional cell.", "The remaining notes are on the crystal's structure and ground state.", "The gap in r²SCAN+rVV10 is typically 20 to 30% too narrow, by our tests."], "caution": "The crystal's structure or ground state is in some doubt; see the notes after the results.", "structure": {"cell": {"a": 6.652, "b": 5.51, "c": 13.325, "beta": 117.97}, "sites": [["C", "4g", 0.0437, 0.3735, 0.0265], ["C", "4g", 0.3398, 0.2517, 0.8842], ["C", "4g", 0.3972, 0.0995, 0.8069], ["H", "2a", 0, 0, 0], ["H", "4g", 0.2211, 0.398, 0.838], ["H", "4g", 0.2605, 0.137, 0.9225], ["H", "4g", 0.2481, 0.0124, 0.7393], ["H", "4g", 0.3765, 0.3635, 0.6908], ["H", "4g", 0.4934, 0.3311, 0.9524], ["H", "4g", 0.4791, -0.0414, 0.6463], ["O", "4g", 0.0813, 0.1977, 0.5336], ["O", "4g", 0.2187, 0.3565, 0.1178], ["N", "2f", 0.5, 0.7494, 0.25]], "relaxed_in": "r²SCAN+rVV10", "starting_structure": "a measured one from the Crystallography Open Database"}, "values": {"refractive_index_at_long_wavelengths": 1.51, "electronic_permittivity": 2.27, "refractive_index_at_589_nm": 1.52, "refractive_index_at_589_nm_by_polarisation": {"at 31° from a": 1.44, "along b": 1.52, "at 59° from c": 1.58}, "birefringence_at_long_wavelengths": 0.132, "birefringence_at_589_nm": 0.141, "abbe_number": 64, "onset_of_direct_absorption_at_1_per_μm_eV": 5.4, "onset_above_band_gap_eV": 0.44, "onset_of_direct_absorption_at_10_per_μm_eV": 6.62, "direct_absorption_at_589_nm_per_μm": 0, "efficiency_of_an_ideal_solar_cell_0.5_μm_thick_by_direct_absorption_percent": 0.0}, "ground_state": {"method": "r²SCAN+rVV10", "program": "dft", "energy_above_hull_meV_per_atom": 110, "magnetic_order": "none"}, "notes_on_the_results": {"notes": ["Every transition is moved up by 1.36 eV, which makes the least direct gap 5.07 eV, as in HSE06. The band gap in HSE06 is 4.96 eV, and without phonons nothing is absorbed between the two.", "The transition across r²SCAN+rVV10's least direct gap, at the zone-boundary point k = (0.5, 0, 0), is forbidden or nearly so: its Kane energy 2|p|²/m is under 0.01 eV. The first transition at that point whose mean Kane energy is 1 eV or more lies 1.55 eV higher.", "Direct absorption that is under 1 per μm, but can still matter in a thick piece, begins at the least direct gap of 5.07 eV.", "Some polarisation reaches 1 per μm at 5.38 eV, and each has done so by 6.45 eV. But they don't all reach it at once until 7.99 eV.", "Up to 12 eV, the mean ε₂, smoothed by 0.1 eV, has peaks of 1.5 at 7.2 eV and 1.6 at 10.6 eV.", "The onsets share the error of HSE06's gap. In our tests on crystals other than halides to which it gave 4 to 6 eV, HSE06 missed 14 measured band gaps by 0.4 eV on average, nearly always too narrow, and 28 edges of absorption by as much, either way.", "The remaining notes are on the crystal's structure and ground state.", "Its volume ends 8% smaller than in the measured structure from which it began. The calculation leaves out thermal and zero-point expansion.", "Learned potentials relaxed some other structures of this formula and put them higher, and DFT didn't calculate them, so one may still be lower."]}, "run_times": {"this_property": ["HSE06 single point with band energies (48 atoms, 18 k-points, bands at 6 k-points): 31 s on 16 vCPUs (AMD EPYC).", "r²SCAN+rVV10 single point with independent-particle optics, 2 runs (48 atoms, 50 k-points): 19 s (1 k-point for the optics, 71 empty bands) and 2.7 min (110 empty bands, k·p interpolation between the k-points) on 16 vCPUs (AMD EPYC).", "Together these used 56 vCPU-minutes."]}}